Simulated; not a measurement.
{"material": "amorphous Si₆₈Li₂₁Y₁₁ oxide", "nominal_atomic_percent": {"Li": 7.98, "O": 61.98, "Si": 25.86, "Y": 4.18}, "how_its_cells_were_made": "The learned potential PET-MAD-S 1.6 cooled 6 melts of about 99 atoms (starting temperature 4300 to 4500 K) at 120 K/ps, with its pressure corrected to DFT's, to 45% of their starting temperature, and then to 300 K in a few ps. VASP, in r²SCAN+rVV10 without spin, then relaxed each glass's atoms and volume at 0 K. Springs kept the hot anions from pairing. So fast a quench leaves more disorder than a real glass has, and the composition may really crystallise or unmix.", "cell": "Number 2 of 6. One cell's values scatter about the glass's.", "atoms_in_the_cell": {"Li": 8, "O": 62, "Si": 26, "Y": 4}, "structure": {"method": "A learned potential's quench, last relaxed in r²SCAN+rVV10 by our DFT code.", "cubic_cell_side_angstrom": 10.856, "positions_angstrom": {"Li": [[5.21, 7.48, 2.1], [8.13, 5.58, 9.26], [0.4, 6.59, 1.12], [1.82, 4.38, 1.23], [3.66, 6.7, 7.15], [5.22, 2.33, 3.16], [10.56, 6.95, 9.54], [1.94, 9.31, 1.92]], "O": [[0.8, 9.3, 5.56], [6.98, 6.36, 1.87], [8.59, 8.24, 7.39], [8.76, 3.52, 1.64], [10.37, 10.35, 0.02], [8.05, 5.87, 6.14], [10.77, 3.5, 6.67], [3.69, 2.06, 9.2], [6.37, 8.76, 6.09], [7.36, 4.03, 8.63], [4.62, 6.18, 0.74], [6.42, 4.14, 0.58], [1.28, 1.13, 9.84], [3.28, 8.34, 8.24], [6.85, 6.61, 10.22], [10.2, 8.66, 3.57], [10.3, 7.11, 5.81], [6.25, 8.62, 8.65], [0.19, 4.82, 1.92], [1.62, 3.79, 9.55], [2.12, 10.65, 7.24], [2.87, 9.8, 3.35], [1.73, 4.41, 5.01], [2.73, 3.21, 7.05], [3.95, 7.41, 3.68], [1.47, 0.52, 1.54], [0.69, 1.1, 5.29], [7.41, 7.52, 4.01], [8.96, 1.53, 5.66], [10.32, 10.8, 7.28], [2.65, 2.64, 0.68], [4.67, 5.41, 6.17], [2.19, 7.4, 1.64], [8.58, 9.67, 1.81], [6.02, 1.88, 8.5], [3.67, 5.45, 8.92], [9.91, 0.5, 3.38], [2.16, 2.59, 3.16], [3.78, 9.12, 5.8], [7.97, 9.99, 4.33], [5.5, 9.4, 3.71], [2.08, 9.53, 10.74], [10.02, 7.72, 0.37], [10.1, 3.08, 3.86], [4.11, 1.08, 2.24], [7.65, 10.62, 7.36], [6.31, 3.43, 6.03], [4.54, 10.7, 7.86], [1.4, 7.11, 4.14], [9.58, 5.98, 8.22], [5.6, 8.66, 0.49], [1.46, 6.35, 9.99], [5.21, 0.29, 10.44], [8.03, 9.15, 10.3], [4.3, 3.57, 4.3], [6.69, 1.87, 2.08], [8.93, 5.38, 3.45], [7.73, 2.09, 10.56], [2.82, 5.16, 2.85], [1.52, 5.46, 7.44], [8.69, 1.93, 8.14], [6.32, 5.07, 3.93]], "Si": [[0.8, 10.7, 6.33], [6.67, 8.28, 10.19], [2.28, 2.39, 9.96], [4.84, 0.88, 9.05], [5.45, 4.47, 5.14], [1.42, 4.03, 6.57], [8.93, 0.71, 7.1], [2.05, 5.26, 8.96], [9.22, 9.91, 3.28], [1.08, 10.76, 0.03], [0.24, 8.02, 4.78], [2.74, 3.91, 3.9], [6.13, 5.74, 0.62], [10.2, 1.62, 4.53], [7.48, 6.04, 3.39], [3.41, 9.64, 7.32], [3.89, 9.01, 4.2], [9.81, 4.21, 2.68], [7.44, 2.49, 9.04], [2.63, 1.59, 1.96], [7.39, 2.9, 1.08], [9.34, 9.14, 0.41], [6.82, 8.89, 4.56], [9.14, 6.78, 6.89], [7.22, 9.06, 7.43], [2.55, 6.77, 3.05]], "Y": [[4.68, 3.81, 7.76], [3.22, 7.64, 10.41], [5.77, 10.76, 1.54], [8.63, 3.89, 6.64]]}}, "density": {"method": "The volume that VASP's r²SCAN+rVV10 gave after the learned potential's quench.", "known_error": "It was 4% from the measured density (root mean square) in 45 oxide glasses and dense films.", "g_per_cm3": 2.77}, "thermal_conductivity": {"method": "Calculated by the harmonic theory of Allen and Feldman, in r²SCAN+rVV10 without spin, by our plane-wave PAW DFT code. That relaxed the cell's atoms again at its volume, to 0.003 eV/Å, and found its force constants by perturbation theory, at 500 eV and Γ. They were interpolated to 4×4×4 wavevectors, with the long-ranged forces of the Born charges. A mode's diffusivity sums its couplings to the others by the heat flux, and we gave that sum's delta function a Gaussian's standard deviation of 1.4 meV, which is four spacings of the lower half of the modes. The modes have Bose–Einstein statistics, and the structure is frozen at every temperature. Anharmonicity, the long free paths of sound waves, any electrons' heat and a film's interfaces are left out.", "known_error": "It usually reads low, and it failed its check on films. For about 55 bulk oxide glasses at room temperature, it gave a median 0.8 of the measured value, and 0.65 to 1.1 for eight in ten. About a quarter of those were measured as diffusivities, which we multiplied by our own heat capacities. For 19 oxide and nitride films the median was 0.8 too, but that range was 0.5 to 1.6, and it predicted the changes between one laboratory's films no better than assuming none. In–Zn and In–Ga–Zn oxides read 0.45 to 0.75, and no oxide of Hf or Zr could be checked. Other temperatures are nearly unchecked, and the cold values can be much lower still, as Si₃N₄'s was at 100 K.", "at_300_k_w_per_m_k": 0.896, "along_x_y_and_z_at_300_k_w_per_m_k": [0.829, 0.943, 0.914], "by_temperature_w_per_m_k": {"100 K": 0.445, "150 K": 0.619, "200 K": 0.741, "250 K": 0.829, "300 K": 0.896, "400 K": 0.986, "500 K": 1.04, "600 K": 1.08}}, "dielectric_response": {"method": "Perturbation theory in r²SCAN+rVV10 by our DFT code, on a shifted 2×2×2 mesh, with the ions' part from the harmonic modes at Γ. One soft mode can dominate that part in a cell.", "known_error": "These weren't themselves checked against measurements. In 356 oxide cells both constants were a median 2% above those of a method in VASP, whose static constant erred by about 25% against measured oxides. That one was 1.6 to 1.8 times too high for five of nine films with much La or Zr, and only 0.4 to 0.6 of the four highest measured constants, those of Nb₂O₅, SrTa₂O₆, LaLuO₃ and a bismuth borate.", "electronic_dielectric_constant": 2.51, "static_dielectric_constant": 7.12, "mean_born_charges_e": {"Li": 1.04, "O": -1.72, "Si": 3.23, "Y": 3.56}}, "run_times": ["r²SCAN+rVV10 relaxation, perturbation theory with a field and Allen–Feldman sums in our DFT code (100 atoms): 388 s on 16 vCPUs (AMD EPYC)."]}